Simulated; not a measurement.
{"formula": "Ta2VF12", "space_group": "P-1", "property": "magnetic ordering temperature, exchange couplings and magnons", "method": {"name": "r²SCAN+U+rVV10 (U = 1 eV on V) fit to collinear orders' energies, with a classical Monte Carlo", "program": "The DFT code and UppASD 6.0.2", "known_error": "On oxides and fluorides with a U it was mostly too low, and came within a quarter of the measured ordering temperature for 7 of 9 in our first test but only 1 of 11 in a second, where it gave 0.1 to 2 times the measured one, and it was far too high for a ferromagnetic iodide."}, "notes": ["These values belong to the calculated collinear order, which may well not be the real one, and another order would have others.", "The couplings are from the energies of collinear orders, with the relaxed crystal held. 14 runs were made, in cells of up to 30 atoms. The k-meshes have 24 to 36 points.", "The model leaves out anisotropy, which can hold a collinear order against a small gain.", "The Curie–Weiss temperature is much rougher than an ordering temperature, and can have the wrong sign where couplings compete.", "A coupling's neighbours are the number of such pairs that an atom of its first site has, on average.", "With the same couplings, quantum spins S would have mean-field and Curie–Weiss temperatures (S + 1)/S times as large as these classical ones.", "With a U the couplings and magnons may still be too strong. Classical spins order too low, which can hide that in the temperature.", "The values leave out spin–orbit coupling.", "The remaining notes are on the crystal's structure and ground state.", "In our tests on five chlorides and bromides, the gap in r²SCAN with a U was up to 1.5 eV too narrow. We have tested no fluoride, whose gap may be several eV too narrow.", "With spin–orbit coupling a gap in r²SCAN+U+rVV10 is usually too narrow, so it needn't be nearer the real one than the gap without.", "r²SCAN+U+rVV10 can choose the wrong magnetic order, or give one to a crystal that really has none."], "caution": "Some of these results are doubtful; see the notes after them.", "structure": {"cell": {"a": 4.986, "b": 5.422, "c": 8.702, "alpha": 74.42, "beta": 90.01, "gamma": 63.45}, "sites": [["Ta", "2i", 0.2603, 0.517, 0.7269], ["V", "1a", 0, 0, 0], ["F", "2i", 0.0293, 0.2628, 0.4528], ["F", "2i", 0.0066, 0.7367, 0.8653], ["F", "2i", 0.0675, 0.2681, 0.8019], ["F", "2i", 0.4597, 0.7391, 0.0691], ["F", "2i", 0.4499, 0.7475, 0.7087], ["F", "2i", 0.5358, 0.2652, 0.6283]], "relaxed_in": "r²SCAN+U+rVV10 (U = 1 eV on V)", "starting_structure": "a guess, made by putting other elements into another crystal's structure, and relaxing or resizing it with learned potentials"}, "values": {"curie_temperature_K": null, "mean_field_temperature_K": null, "curie_weiss_temperature_K": 0.31, "model_keeps_the_order": false, "magnon_bandwidth_meV": null, "mean_spins_with_what_they_induce_μB": {"V": 3.0}, "chief_couplings": [{"pair": "V–V", "distance_Å": 4.99, "neighbours": 2, "J_meV": 0.11}, {"pair": "V–V", "distance_Å": 5.42, "neighbours": 2, "J_meV": -0.05}, {"pair": "V–V", "distance_Å": 5.49, "neighbours": 2, "J_meV": -0.01}, {"pair": "V–V", "distance_Å": 8.97, "neighbours": 2, "J_meV": 0.0}]}, "ground_state": {"method": "r²SCAN+U+rVV10", "program": "dft", "energy_above_hull_meV_per_atom": 0, "magnetic_order": "ferromagnetic", "kind_of_order_is_decided_in_this_method": false}, "notes_on_the_results": {"notes": ["They are fitted to E = −Σ J e·e over pairs of unit vectors, so a positive J favours parallel spins. There are 6 couplings, out to 9.0 Å, which take in those of longer bonds. Of the couplings, 2 are too small to tell from none, and taken as none. The fit has no separate term for one bond within that reach. The fit misses the energies by 0.00 meV per spin, where those energies span 0.32 meV per spin. One of the orders lies 0.13 meV per spin below the calculated order.", "All of one atom's couplings add up to: V +0.08 meV.", "Cooled in UppASD, the model ends in another collinear order, 0.13 meV per spin below this order. That gain is 76.2% of the cooled state's energy. In that state the V–V pairs at 5.42 Å that are parallel in this order have a mean cosine of −1.00, and the V–V pairs at 5.49 Å that are parallel in this order have a mean cosine of −1.00.", "In a classical Monte Carlo (UppASD) the cooled state orders at 0.61 K, against 1.3 K in mean field. Since that state isn't the collinear order that was calculated, neither of its temperatures is given as a value. In one direction its order has next to no stiffness, since its layers or chains are hardly coupled or since couplings cancel, and a lone layer or chain of such spins never quite orders. So the Monte Carlo's figure is only an estimate: the temperature at which the order spreads across the finite sample that was simulated, or across one of its layers. Whether and where the real crystal orders would depend on its anisotropy and on quantum fluctuations, which are left out.", "The remaining notes are on the crystal's structure and ground state.", "The crystal's relaxation moved far from the starting structure.", "The magnetic order is undecided, since the lowest states are too close to rank with confidence.", "The gap depends on the order: in r²SCAN+U+rVV10 and on the same k-points, another state, with opposed spins and no net moment, has a gap that is 0.06 eV wider."]}, "run_times": {"this_property": ["r²SCAN+U+rVV10 single point, 14 runs (30 atoms, spin-polarised): from 10 s (24 k-points) to 20 s (32 k-points) on 16 vCPUs (AMD EPYC), summing to 3.6 min.", "UppASD, classical Heisenberg Monte Carlo temperature scan with the model's ground state (1 spin and 4 couplings per cell, supercells of some thousands of spins): 36 s on 16 vCPUs (AMD EPYC).", "Together these used 67 vCPU-minutes."]}}